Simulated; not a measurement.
{"formula": "Hf2ZrCo2Si3", "space_group": "Cmcm", "property": "magnetocrystalline anisotropy and orbital moments", "method": {"name": "r²SCAN with spin–orbit coupling, in the projected form, by second variation, summed by tetrahedra, without the spins' canting", "program": "dft", "known_error": "On 20 ferromagnetic metals in our tests, given their measured structures and orders, it had the measured easy direction for 16 and the anisotropy constant within a factor of two for 10, but another order can reverse its sign. r²SCAN has no unique form for spins that can tilt. On 60 random magnets with small cells, in the DFT code but with smearing, older PAW data and coarser k-meshes, the spin–orbit part in its multicollinear form, which we trust less, differed from the projected form's by a median of 21%, and had the other sign for 6."}, "notes": ["With so heavy an element, second variation can be a third off a self-consistent result.", "The anisotropy is for 0 K, and includes the dipolar energy. We haven't tested the orbital moments against measurements.", "The remaining notes are on the crystal's structure and ground state.", "r²SCAN puts the magnetic metals Cr, Fe and Co too low in energy beside many of their compounds, so one that has been made can seem unstable, most of all where that element is among its competing phases.", "r²SCAN can give a metal moments that are too large, or that the real one lacks, and can choose the wrong order."], "values": {"anisotropy_constant_MJ_per_m3": 0.18, "anisotropy_energy_meV_per_magnetic_atom": 0.07, "easy_axis": "a", "hard_axis": "b", "direction_is_clear_of_the_k_point_error": true, "spin_magnetisation_T": 0.14, "orbital_moments_μB": {"spins along a": {"Zr": 0.014, "Co": 0.054}, "spins along c": {"Zr": -0.003, "Co": 0.048}}}, "structure": {"cell": {"a": 3.823, "b": 9.909, "c": 12.83}, "sites": [["Hf", "8f", 0, 0.0771, 0.1156], ["Zr", "4c", 0, 0.3665, 0.25], ["Co", "8f", 0, 0.2207, 0.5795], ["Si", "4c", 0, 0.666, 0.25], ["Si", "8f", 0, 0.3895, 0.0423]], "relaxed_in": "r²SCAN", "starting_structure": "a calculated one, made by putting other elements into a structure from the Materials Project or the Crystallography Open Database and relaxing it with the learned potential PET-OMat"}, "ground_state": {"method": "r²SCAN", "program": "dft", "energy_above_hull_meV_per_atom": 19, "magnetic_order": "ferromagnetic"}, "notes_on_the_results": {"notes": ["Spin–orbit coupling is added to the collinear state by second variation. In r²SCAN the spin moments within atomic spheres are Co 0.73 μB.", "The easiest direction is a. Spins along c cost 0.070 meV per magnetic atom more, and along b, the hardest, 0.111. The barrier between the first two is K = 0.184 MJ/m³, to within about 0.040 from the k-points and how they are summed.", "In meV per magnetic atom, the energy along c less that along a is made of +0.070 from spin–orbit coupling in second variation with smearing, −0.001 from removing the smearing and +0.000 from the dipolar fields between the atoms (without a sample's shape). Half the change in each element's spin–orbit energy is Hf +0.014, Zr −0.004, Co +0.065, Si −0.003. That splits what two elements cause together equally between them, and would add up to the first part if second order were exact.", "Orbital moments are means over a site's atoms, projected on orthogonalised (Löwdin) atomic orbitals, in second variation, and positive where parallel to the atom's spin.", "The anisotropy field 2|K|/M would be 3.33 T and the hardness 3.46, but no field, magnetic hardness or energy product is given as a value where μ₀M is under 0.2 T.", "The dipolar part is summed over the spin density of the run without spin–orbit coupling. It leaves out each atom's field on itself, taking an atom to be all the points that lie nearest to it.", "In its projected form, r²SCAN sees the spin density only along the direction that is being tested, so a tilt of the spins away from that direction has no exchange field. Symmetry lets the spins cant when they lie along some of these directions. The projected form leaves out the energy of that canting, which can exceed the whole anisotropy, and reverse its sign.", "The finest k-mesh has 1,800 points. The directions' energies are summed on it by tetrahedra, which have no smearing but converge more slowly with the k-mesh. The density, the spin and orbital moments and the elements' shares have a Gaussian smearing of 0.1 eV. The PAW data and the cutoff, of 561 eV, are the defaults of the DFT code."]}, "run_times": {"this_property": ["r²SCAN single point (16 atoms, 225 k-points, spin-polarised): 2.1 min on 8 vCPUs (Intel Xeon).", "NumPy and SciPy, dipolar sum over the spin density: 16 s on 8 vCPUs (Intel Xeon).", "r²SCAN single point with force-theorem magnetic anisotropy, continued from the converged state (16 atoms, 225 k-points, 1,800-point k-mesh for the non-self-consistent bands, spin-polarised): 19 min on 8 vCPUs (Intel Xeon).", "Together these used 2.9 vCPU-hours."]}}